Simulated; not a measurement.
{"formula": "Rb2NaTlCl6", "space_group": "P2_1/c", "property": "electric field gradients and quadrupole couplings", "method": {"name": "r²SCAN+rVV10", "program": "dft", "known_error": "In our tests on 74 crystals, 83 quadrupole couplings of various elements lay typically 10% from the measured ones, and within 25% four times in five, though small ones can be far off."}, "notes": ["The gradients are for atoms at rest. Vzz is the tensor's principal value of largest size. A coupling is the size of eQVzz/h, for the isotope's tabulated quadrupole moment Q (Stone, IAEA, INDC(NDS)-0833, 2021). A site's number counts its element's sites in the structure's order.", "Spin–orbit coupling is left out, which can move the gradients at and beside Tl. In our tests it moved some heavy elements' by next to nothing, and Bi's in Bi₂Se₃ by over half.", "We haven't compared a gradient at Tl with measurement, so the known error doesn't cover it.", "The remaining notes are on the crystal's structure and ground state.", "The gap of a halide in r²SCAN+rVV10 is typically 25 to 35% too narrow, by our tests."], "caution": "The crystal's structure or ground state is in some doubt; see the notes after the results.", "values": {"sites": {"Rb": {"Vzz_1e21_V_per_m2": 1.68, "asymmetry": 0.58, "isotope": "87Rb", "quadrupole_coupling_size_MHz": 5.41, "highest_NQR_line_MHz": 2.85}, "Na": {"Vzz_1e21_V_per_m2": -0.089, "asymmetry": 0.65, "isotope": "23Na", "quadrupole_coupling_size_MHz": 0.223, "highest_NQR_line_MHz": 0.119}, "Tl": {"Vzz_1e21_V_per_m2": 0.99, "asymmetry": 0.52}, "Cl1": {"Vzz_1e21_V_per_m2": 13.2, "asymmetry": 0.04, "Vzz_axis": "towards a neighbouring Tl", "isotope": "35Cl", "quadrupole_coupling_size_MHz": 26.2, "highest_NQR_line_MHz": 13.1}, "Cl2": {"Vzz_1e21_V_per_m2": 13.2, "asymmetry": 0.06, "Vzz_axis": "towards a neighbouring Tl", "isotope": "35Cl", "quadrupole_coupling_size_MHz": 26.1, "highest_NQR_line_MHz": 13.1}, "Cl3": {"Vzz_1e21_V_per_m2": 13.4, "asymmetry": 0.05, "Vzz_axis": "towards a neighbouring Tl", "isotope": "35Cl", "quadrupole_coupling_size_MHz": 26.4, "highest_NQR_line_MHz": 13.2}}}, "structure": {"cell": {"a": 7.272, "b": 7.435, "c": 12.741, "beta": 124.69}, "sites": [["Rb", "4e", 0.2355, 0.0547, 0.7504], ["Na", "2a", 0, 0, 0], ["Tl", "2d", 0.5, 0, 0.5], ["Cl", "4e", 0.1764, 0.198, 0.4662], ["Cl", "4e", 0.2733, 0.7111, 0.4698], ["Cl", "4e", 0.3195, 0.0022, 0.2565]], "relaxed_in": "r²SCAN+rVV10", "starting_structure": "a calculated one from the Alexandria database"}, "ground_state": {"method": "r²SCAN+rVV10", "program": "dft", "energy_above_hull_meV_per_atom": 0, "magnetic_order": "none"}, "notes_on_the_results": {"notes": ["By Löwdin's projections, Cl1's p orbital along the axis of Vzz holds 1.70 electrons, and the two across it 1.94 each on average; Cl2's p orbital along the axis of Vzz holds 1.70 electrons, and the two across it 1.94 each on average; Cl3's p orbital along the axis of Vzz holds 1.70 electrons, and the two across it 1.94 each on average. These counts move charge from anions to cations, so they compare only between sites with like neighbours, and to about 0.03 electron. In our tests such counts followed large changes of a gradient, but not always those of about 10%.", "The remaining notes are on the crystal's structure and ground state.", "Learned potentials relaxed some other structures of this formula and put them higher, and DFT didn't calculate them, so one may still be lower."]}, "run_times": {"this_property": ["r²SCAN+rVV10 single point with electric field gradients (20 atoms, 72 k-points): 7 s on 16 vCPUs (AMD EPYC).", "r²SCAN+rVV10 single point (20 atoms, 72 k-points): 16 s on 16 vCPUs (AMD EPYC).", "Together these used 6.1 vCPU-minutes."]}}